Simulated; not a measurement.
{"formula": "BaAg2Sn2", "space_group": "P4/nmm", "property": "relaxed structure and formation energy", "method": {"name": "r²SCAN", "program": "dft", "known_error": "On alloys and other crystals with few anions or none in our tests, it missed measured formation enthalpies by 0.05 eV per atom and volumes by 1.5% on average. Its competing phases and elements may have used any of our builds. Put on one zero, their energies agreed within 0.13 meV per atom in nine of ten, but about one magnetic run in fifty ended in another state."}, "notes": ["A learned potential took the relaxation's first steps, and DFT finished it. No distortion of lower symmetry was looked for, except any that an order of spins or orbitals brings, so the crystal may be unstable against one.", "The values with spin–orbit coupling rest on a further run, with no atom moved. All the others leave it out.", "The hull is built from a list of measured and predicted phases of these elements, in the same method. Most of those were relaxed by a learned potential and then loosely by DFT, which in a few left the potential's cell as it was.", "In our tests the cohesive energies of 22 transition metals missed by 0.4 eV per atom on average, and a compound carries its elements' errors in proportion.", "The states at the Fermi level are averaged over about 0.1 eV.", "A label such as Ag1 counts that element's sites, in the structure's order.", "The formation energy is relative to bcc Ba, fcc Ag and grey Sn.", "r²SCAN puts grey tin, the reference for Sn, about 0.1 eV per atom too far below white tin, the metal (against the real difference in Mehl et al., arXiv:2010.07168). So a metal's formation energy can be about 0.1 eV too high for each Sn atom, as our fit to measured intermetallics also finds, with a wide scatter. That changes its energy above the hull only where elemental Sn is a competing phase."], "structure": {"origin_choice": 2, "cell": {"a": 4.823, "c": 11.547}, "sites": [["Ba", "2c", 0.25, 0.25, 0.2446], ["Ag", "2a", 0.75, 0.25, 0], ["Ag", "2c", 0.25, 0.25, 0.6339], ["Sn", "2b", 0.75, 0.25, 0.5], ["Sn", "2c", 0.25, 0.25, 0.8745]], "relaxed_in": "r²SCAN", "before_relaxation": {"source": "a calculated one from the Open Quantum Materials Database", "space_group": "P4/nmm", "origin_choice": 2, "cell": {"a": 4.856, "c": 11.518}, "sites": [["Ba", "2c", 0.25, 0.25, 0.2433], ["Ag", "2a", 0.75, 0.25, 0], ["Ag", "2c", 0.25, 0.25, 0.6336], ["Sn", "2b", 0.75, 0.25, 0.5], ["Sn", "2c", 0.25, 0.25, 0.8737]]}}, "values": {"formation_energy_eV_per_atom": -0.406, "energy_above_hull_meV_per_atom": 26, "cohesive_energy_eV_per_atom": 3.27, "band_gap_eV": 0.0, "states_at_fermi_level_per_eV_per_atom": 0.46, "unenhanced_sommerfeld_coefficient_mJ_per_K2_per_mol_of_atoms": 1.09, "density_g_per_cm3": 7.3, "volume_Å3_per_atom": 26.86, "magnetic_order": "none", "formation_energy_with_spin_orbit_eV_per_atom": -0.406, "band_gap_with_spin_orbit_eV": 0.0, "states_at_fermi_level_with_spin_orbit_per_eV_per_atom": 0.46, "dimensions_of_bonding": 3, "is_polar": false, "nearest_neighbours_Å": {"Ag–Sn": 2.78, "Ba–Sn": 3.68}, "neighbours": {"Ba": "8 Sn (4 at 3.68 and 4 at 3.81 Å) and 8 Ag (4 at 3.69 and 4 at 3.71 Å) [1 more Sn at 4.27 Å]", "Ag1": "4 Sn at 2.81 Å, 4 Ag at 3.41 Å and 4 Ba at 3.71 Å", "Ag2": "5 Sn (1 at 2.78 and 4 at 2.86 Å) and 4 Ba at 3.69 Å", "Sn1": "4 Ag at 2.86 Å, 4 Sn at 3.41 Å and 4 Ba at 3.81 Å [distorted cuboctahedron]", "Sn2": "5 Ag (1 at 2.78 and 4 at 2.81 Å) and 4 Ba at 3.68 Å [1 more Ba at 4.27 Å]"}, "lowest_mixture_of_other_formulas": [{"formula": "BaAgSn2", "space_group": "Cmcm", "share_of_atoms": 0.8, "formation_energy_eV_per_atom": -0.523, "structure_is_by_analogy": true}, {"formula": "Ag", "share_of_atoms": 0.2}], "energy_above_that_mixture_meV_per_atom": 13}, "measured": ["Measured on BaAg2Sn2 (ThCr2Si2 type, I4/mmm): density 7.47 g/cm³ (X-ray density, X-ray diffraction).", "Measured on BaAg2Sn2 (I4/mmm): volume 26.26 Å³/atom (diffraction)."], "notes_on_the_results": {"notes": ["The crystal lies 26 meV per atom above another structure of this formula, a measured one (COD 7209364) in space group I4/mmm. That structure has a formation energy of −0.432 eV per atom and 27.0 Å³ per atom, and is listed with 5 atoms in its primitive cell. On its own mesh of k-points, that structure's gap is zero in r²SCAN.", "The relaxed crystal is itself among the listed phases, one built by analogy with a form of BaAu₂Sn₂.", "No lower state came from starting with parallel spins."]}, "run_times": {"relaxation_and_ground_state": ["The learned potential PET-MAD, first guess at the structure, which DFT may not use (10 atoms): 10 s on 4 vCPUs (AMD EPYC).", "r²SCAN single point, 5 runs (10 atoms): from 13 s (150 k-points, light settings) to 29 s (150 k-points, spin-polarised, light settings) on 4 vCPUs (Intel Xeon), summing to 1.7 min.", "r²SCAN relaxation, 2 runs (10 atoms): 12 s (300 k-points, 4 steps) and 14 s (144 k-points, 5 steps) on 16 vCPUs (Intel Xeon).", "r²SCAN single point with band energies (10 atoms, 192 k-points, bands at 104 k-points): 8 s on 16 vCPUs (AMD EPYC).", "r²SCAN single point with density of states (10 atoms, 72 k-points, 576-point k-mesh for the density of states): 35 s on 4 vCPUs (Intel Xeon).", "r²SCAN+SOC single point with density of states (10 atoms, 72 k-points, 576-point k-mesh for the density of states): 22 s on 16 vCPUs (AMD EPYC).", "Together these used 25 vCPU-minutes."]}}